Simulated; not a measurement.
{"formula": "Li2EuGeS4", "space_group": "I-42m", "property": "altermagnetism and spin splitting", "method": {"name": "r²SCAN", "program": "dft", "known_error": "Its classing of a given order agreed with a second analysis for all 137 antiferromagnets in our tests, so it is as sure as the calculated order and structure."}, "notes": ["These values belong to the calculated collinear order, which may well not be the real one, and another order would have others.", "In the calculated order, spins are opposed in all of the Eu–Eu pairs at 6.01 Å and in none at 6.54 Å. The real crystal's pattern can be another.", "The remaining notes are on the crystal's structure and ground state.", "r²SCAN can make the volume of a compound of divalent Eu 5% too small.", "r²SCAN puts europium's filled 4f states too high, so the real gap may be much wider than r²SCAN's.", "r²SCAN can choose the wrong magnetic order, or give one to a crystal that really has none."], "caution": "The crystal's structure or ground state is in some doubt; see the notes after the results.", "values": {"is_altermagnet": false, "largest_spin_moment_within_a_sphere_μB": 6.87}, "structure": {"cell": {"a": 6.539, "c": 7.691}, "sites": [["Li", "4d", 0, 0.5, 0.25], ["Eu", "2a", 0, 0, 0], ["Ge", "2b", 0, 0, 0.5], ["S", "8i", 0.1973, 0.1973, 0.336]], "relaxed_in": "r²SCAN", "starting_structure": "a measured one from the Crystallography Open Database"}, "ground_state": {"method": "r²SCAN", "program": "dft", "energy_above_hull_meV_per_atom": 0, "magnetic_order": "antiferromagnetic", "kind_of_order_is_decided_in_this_method": false}, "notes_on_the_results": {"notes": ["It isn't an altermagnet, since a translation takes one spin's atoms to the other's, which makes the two spins' bands the same at every k-point. None of the orders that were searched is one.", "The remaining notes are on the crystal's structure and ground state.", "The magnetic order is undecided, since the lowest states are too close to rank with confidence."]}}